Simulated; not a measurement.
{"film": "amorphous In–Ti oxide (In:Ti = 5:1)", "defect": "one added H", "series": "Added H atoms in amorphous In–Ti oxide (In:Ti = 5:1), from site to site", "method": "Plane-wave PAW DFT in our DFT code, at the one k-point (¼, ¼, ¼) and at the film's own fixed lattice. r²SCAN found the structures, with the middle of a smooth cutoff at 330 eV in the searches and then at 540 eV. HSE06, DD-PBE0 and HISS are single points at those structures, at 510 eV. DD-PBE0 has 1/ε∞ = 0.24 of exact exchange, by the film's calculated ε∞, and HISS is a double range-separated hybrid. An even number of electrons was relaxed without spin, and then tested for a lower magnetic state in r²SCAN, but in the hybrids' single points only at saddles with a narrow gap, and where Ti has about a fifth or more of r²SCAN's highest filled level. \"HSE06, relaxed\" is no single point, but has each structure converged again in HSE06. At each charge DFT relaxed starting structures about the site, and for a full shell that stayed there a learned potential proposed more. The lowest form at the site was taken, which needn't be the lowest in the cell. Where hops were searched, it then settled, step by step, into any lower minimum that it reaches with its electrons kept, either over less than 0.2 eV or, if that minimum is no hop away, by a way no higher than its lowest hop. Values are for the settled form unless they say otherwise. No search was made for single electrons on one or two Ti ions, which r²SCAN may not hold. H was searched throughout one sphere, of radius 3.5 Å about an O, so its forms lie at different places. At +1 it's a hydroxyl. At −1 it was searched as H⁻ on metal, and separately as a hydroxyl beside two electrons that metals trap within 4.2 Å of the H, and a level takes the lower of those in each method unless it says otherwise. That second search mostly began by drawing two metals together as the O between them made way, or by making room for a lone pair on any Sn, Sb or Ge. It had no learned potential, hops or settling, so how fast its form arises is unknown, and charge 0 wasn't started from it. A hop moves an O or H by over 1.5 Å to another site, or changes what an H is bonded to. It keeps any trapped electrons at every minimum and saddle on its way, and in r²SCAN has a barrier back of at least 0.15 eV. Its barrier is r²SCAN's highest saddle over the start, with no zero-point energy or correction for images. Where it has several, those within 0.1 eV of that one were tested too, and some lower ones, as where its prefactor is large. Its rate adds the waiting time over any of them that lengthens the wait by a quarter or more in some method. An untested one may still be the slowest. A rate is along that one way, and counts no time in any minimum but the start. A hop's end may fall further. A single hop may be undone, so these aren't the activation energies of diffusion. Climbing-image nudged elastic bands (NEBs) ran towards the likeliest neighbouring minima. A saddle was sought at each hump, and any that converged was relaxed down both sides, until saddles, or NEBs with no hump, joined the two ends, or a few rounds had run. The lowest hops found are given, with each sort of end in turn. Rates are from harmonic transition-state theory with quantum modes and no thermal expansion, times Skodje and Truhlar's tunnelling factor for a parabolic barrier. A prefactor is one saddle's rate divided by exp(−barrier/kT), so it includes the zero-point energy, which the barrier leaves out. Every method's rate has r²SCAN's prefactor, in which any other mode within 15 cm⁻¹ of zero counts as 15. The modes are the whole cell's, at the lower cutoff. Structures and charges are r²SCAN's. A metal counts as bonded to O and to H within 2.65 and 2.45 Å for In and 2.55 and 2.3 Å for Ti. A bond to O is broken or made if it passes that by 0.15 Å on both sides. Coordinates are in Å from the O, the vacant site, the H or the middle of two H.", "film's_making": "The film is modelled by 6 cubic and periodic cells of 155 atoms, with no surface and no hydrogen of their own. They're fully oxidised (In at +3, Ti at +4), so no cation dopes them, and they have no carriers. A learned potential cooled each from a melt, at 30 K/ps from 1,900 to 700 K, at no pressure. Its cations began mixed at random, and cells so small can't show whether they would separate. 1 more of this film's cells was dropped for beginning to crystallise. r²SCAN relaxed the cells to zero pressure, though a cube keeps a shear stress, mostly of 1 to 2 GPa, and aged them: it put a vacancy (neutral, and +2) or a proton at each O, or a hydride beside each metal atom, relaxed, undid that and relaxed again, and kept forms that were over 0.04 eV lower with no O–O or metal–metal bond. A wider search can still find lower ones. A sputtered or ALD film isn't made so, and its structure may differ.", "known_errors": "A random sample of defects was repeated, across some tens of amorphous oxides of In or Sn with various other cations. At the same structures, 55 r²SCAN barriers differed in VASP by 0.04 eV (root mean square; 5% of their mean). Against the RPA at the same structures, 227 barriers differed by 14% of their mean in r²SCAN, 8% in HSE06, 7% in DD-PBE0 and 18% in HISS (root mean squares). On average r²SCAN's were 7% lower, and HISS's 7% higher. The following tests are of the same methods in amorphous In–Ga–Zn oxides, and not in this film. At 34 sites r²SCAN's search was repeated with twice the effort and another seed. Of their 50 lowest barriers, 37 stayed within 0.05 eV. The rest moved by a median of 24%, and three several-fold, mostly as the defect began in another form. At the full cutoff and with opposite finite differences, 12 hops' r²SCAN prefactors moved by 0.08 of a decade (root mean square; 20%), but the harmonic approximation itself wasn't tested. Converged again in cells eight times as large, in r²SCAN at the lower cutoff, 61 barriers moved by 0.10 eV (root mean square; 12% of their mean), and most where the defect rearranges the film widely. Nine more had saddles whose filled level lay over r²SCAN's conduction edge or within 0.3 eV of it, and at least four of those ionised. Even with their electrons kept at the defect, the nine fell by 25% on average (17% in HSE06 at those structures), and two by over 75%. ", "lab_check": "Nothing that this method gives for defects in this film has been checked against measurements. Against six measured amorphous oxides with Sn or Mg, HSE06's gaps were on average 31% too narrow, and HISS's and DD-PBE0's 12 and 15% off (root mean squares). What follows is of the same method in oxides of In, Ga and Zn alone. We found no measurement of single hops in a film, or of H⁻'s, so only H⁺'s long-range diffusion was tested. For H⁺ in crystalline In₂O₃, HSE06's diffusivity at 450 °C was 6 times the measured one, within our bar of 30 times, but its activation energy was 44% (0.21 eV) too high, which misses our bar of 25%. In amorphous InGaZnO₄, HSE06's diffusivity (a geometric mean of eight cells) was off from four measured ones by a factor of 12 (from the logarithms' root mean square), within the bar of 30, being about 12 times too low at 100 °C and 19 times too high at 400. Its activation energy was 54% (0.44 eV) over the slope through those four, which misses the bar of 25%, and the other methods' were 46 to 68% over. The search was widened after the first comparison, in which HSE06 had a factor of 14 and 61%. The four are from one study, by way of a later paper's figure, of films rich in H whose ratio we took to be 1:1:1, and don't lie on one line: deuterium's slope up to 200 °C is 0.89 eV, and H's from 300 °C is 1.29. In crystalline ZnO, where we set no bar as measured slopes disagree, HSE06's diffusivity at 300 °C was about 85 times two measured ones, which traps may lower. Models of films' anneals and transistors' drift that were built on like calculations have missed their tests against measurements.", "cell": {"atoms": "In50 Ti10 O95", "side_Å": 12.73, "film's_density_g/cm³": 6.37}, "site": "cell 2, site 64, an O that was chosen at random, apart from its cell's others", "charges": [{"charge": "+1", "start": {"hydrogen_is": "a hydroxyl", "hydrogen": [{"nearest_O_Å": 0.995, "next_O_Å": 1.62, "between_those_O_Å": 2.58, "nearest_O's_metals": "Ti at 1.99 Å (6 O), In at 2.18 Å (5 O), In at 2.31 Å (6 O)", "Bader_charge_e": 0.63}]}, "search": "35 relaxations at neighbouring places, 30 NEBs and 41 saddles", "hops": [{"hop": "the proton moves to another O", "saddles_on_the_way": 1, "H_moves_Å": [1.7], "film's_change": {"furthest_move": "Ti by 0.21 Å"}, "saddle": {"its_unstable_mode_moves_most": "H", "hydrogen": [{"nearest_O_Å": 1.205, "next_O_Å": 1.23, "between_those_O_Å": 2.37, "nearest_O's_metals": "Ti at 1.91 Å (6 O), In at 2.24 Å (6 O), In at 2.30 Å (5 O)", "Bader_charge_e": 0.62}], "atoms_within_3.5_Å_of_the_moving_H_xyz": "H 0.00 0.00 0.00; O 0.16 1.18 -0.16; O -0.67 -1.02 0.08; In -1.85 0.56 -1.10; O 0.87 0.51 2.33; Ti -0.23 2.03 1.51; O 2.76 0.13 -0.22; In -0.56 -1.61 2.19; O -1.90 1.25 1.59; Ti -0.56 -2.42 -1.26; O -1.18 -0.87 -2.57; O 1.45 -2.01 1.65; O 1.33 -2.37 -1.48; Ti 2.50 -0.32 1.80; In 2.14 -0.33 -2.32; O 0.81 1.19 -2.86; In 0.37 2.86 -1.62; O -1.69 2.53 -1.72", "imaginary_wavenumber_cm⁻¹": 1024}, "end": {"hydrogen_is": "a hydroxyl", "hydrogen": [{"nearest_O_Å": 0.975, "next_O_Å": 2.04, "between_those_O_Å": 2.67, "nearest_O's_metals": "Ti at 2.09 Å (6 O), In at 2.20 Å (6 O), In at 2.28 Å (6 O)", "Bader_charge_e": 0.6}]}, "end_over_the_start_eV": {"r²SCAN": 0.29, "HSE06": 0.28, "DD-PBE0": 0.28, "HISS": 0.28, "HSE06, relaxed": 0.27}, "barrier_eV": {"HSE06": 0.65, "DD-PBE0": 0.65, "HISS": 0.78, "HSE06, relaxed": 0.65}, "barrier's_range_across_methods": {"eV": 0.2, "percent_of_their_mean": 30}, "zero-point_change_eV": -0.14, "rates": {"100 °C": {"prefactor_THz": 1500.0, "log10_of_the_rate_per_second": {"r²SCAN": 7.4, "HSE06": 6.4, "DD-PBE0": 6.4, "HISS": 4.7, "HSE06, relaxed": 6.3}, "range_in_decades": 2.7, "H's_rate_over_D's": 4.3}, "250 °C": {"prefactor_THz": 400.0, "log10_of_the_rate_per_second": {"r²SCAN": 9.1, "HSE06": 8.3, "DD-PBE0": 8.4, "HISS": 7.1, "HSE06, relaxed": 8.3}, "range_in_decades": 1.9, "H's_rate_over_D's": 2.8}, "400 °C": {"prefactor_THz": 210.0, "log10_of_the_rate_per_second": {"r²SCAN": 10.0, "HSE06": 9.5, "DD-PBE0": 9.5, "HISS": 8.5, "HSE06, relaxed": 9.4}, "range_in_decades": 1.5, "H's_rate_over_D's": 2.2}}}, {"hop": "the proton moves to another O", "saddles_on_the_way": 1, "H_moves_Å": [1.83], "film's_change": {"furthest_move": "In by 0.72 Å", "move_over_0.5_Å": "1 In"}, "saddle": {"its_unstable_mode_moves_most": "H", "hydrogen": [{"nearest_O_Å": 1.054, "next_O_Å": 1.42, "between_those_O_Å": 2.41, "nearest_O's_metals": "Ti at 1.93 Å (6 O), In at 2.23 Å (6 O), In at 2.30 Å (6 O)", "Bader_charge_e": 0.62}], "atoms_within_3.5_Å_of_the_moving_H_xyz": "H 0.00 0.00 0.00; O -0.32 0.34 0.95; O 0.17 0.13 -1.40; In -0.35 2.18 -0.31; In -2.36 -0.47 0.27; In 1.61 -1.38 -1.20; O 2.17 -0.88 0.94; O -2.30 1.48 -0.55; O -1.80 -1.88 -1.35; O -1.51 -2.19 1.27; Ti -0.80 1.03 2.69; O 1.79 2.40 -0.24; In 2.63 1.22 1.27; In -0.86 -0.89 -2.99; O 0.73 -3.35 -0.32; O -1.01 2.79 1.79", "imaginary_wavenumber_cm⁻¹": 157}, "end": {"hydrogen_is": "a hydroxyl", "hydrogen": [{"nearest_O_Å": 0.978, "next_O_Å": 1.71, "between_those_O_Å": 2.63, "nearest_O's_metals": "In at 2.13 Å (6 O), In at 2.17 Å (6 O)", "Bader_charge_e": 0.58}]}, "end_over_the_start_eV": {"r²SCAN": 0.19, "HSE06": 0.21, "DD-PBE0": 0.21, "HISS": 0.24, "HSE06, relaxed": 0.21}, "barrier_eV": {"HSE06": 0.65, "DD-PBE0": 0.65, "HISS": 0.73, "HSE06, relaxed": 0.66}, "barrier's_range_across_methods": {"eV": 0.14, "percent_of_their_mean": 22}, "zero-point_change_eV": -0.08, "rates": {"100 °C": {"prefactor_THz": 41.0, "log10_of_the_rate_per_second": {"r²SCAN": 5.6, "HSE06": 4.8, "DD-PBE0": 4.8, "HISS": 3.7, "HSE06, relaxed": 4.7}, "range_in_decades": 1.9, "H's_rate_over_D's": 1.7}, "250 °C": {"prefactor_THz": 23.0, "log10_of_the_rate_per_second": {"r²SCAN": 7.7, "HSE06": 7.1, "DD-PBE0": 7.1, "HISS": 6.3, "HSE06, relaxed": 7.0}, "range_in_decades": 1.4, "H's_rate_over_D's": 1.5}, "400 °C": {"prefactor_THz": 17.0, "log10_of_the_rate_per_second": {"r²SCAN": 8.8, "HSE06": 8.4, "DD-PBE0": 8.4, "HISS": 7.7, "HSE06, relaxed": 8.3}, "range_in_decades": 1.1, "H's_rate_over_D's": 1.4}}}, {"hop": "the proton moves to another O", "saddles_on_the_way": 1, "H_moves_Å": [2.64], "film's_change": {"furthest_move": "Ti by 0.92 Å", "move_over_0.5_Å": "1 Ti and 1 O", "bonds_broken": "1 Ti–O"}, "saddle": {"its_unstable_mode_moves_most": "H", "hydrogen": [{"nearest_O_Å": 1.211, "next_O_Å": 1.24, "between_those_O_Å": 2.37, "nearest_O's_metals": "Ti at 1.93 Å (6 O), In at 2.21 Å (5 O), In at 2.26 Å (6 O)", "Bader_charge_e": 0.61}], "atoms_within_3.5_Å_of_the_moving_H_xyz": "H 0.00 0.00 0.00; O -0.45 0.69 -0.89; O 0.16 -0.22 1.21; Ti -1.05 1.57 0.72; O 2.08 -0.49 -1.05; Ti 2.00 -1.15 0.93; O -1.59 -1.87 -0.65; O 1.20 2.49 0.70; In -1.23 -2.16 1.42; O -2.68 0.73 0.74; In -2.40 -0.15 -1.66; O 0.78 -2.69 0.93; In 2.54 1.57 -0.67; O 2.90 0.49 1.26; In -0.31 2.21 -2.49; O -1.22 1.94 2.59; O -1.22 3.24 0.01", "imaginary_wavenumber_cm⁻¹": 1133}, "end": {"hydrogen_is": "a hydroxyl", "hydrogen": [{"nearest_O_Å": 0.969, "next_O_Å": 2.13, "between_those_O_Å": 3.1, "nearest_O's_metals": "Ti at 2.07 Å (6 O), In at 2.20 Å (7 O), In at 2.30 Å (6 O)", "Bader_charge_e": 0.58}]}, "end_over_the_start_eV": {"HSE06": 0.31, "DD-PBE0": 0.32, "HISS": 0.37}, "barrier_eV": {"HSE06": 0.97, "DD-PBE0": 0.97, "HISS": 1.08, "HSE06, relaxed": 0.97}, "barrier's_range_across_methods": {"eV": 0.17, "percent_of_their_mean": 18}, "zero-point_change_eV": -0.12, "rates": {"100 °C": {"prefactor_THz": 830.0, "log10_of_the_rate_per_second": {"r²SCAN": 2.6, "HSE06": 1.8, "DD-PBE0": 1.8, "HISS": 0.3, "HSE06, relaxed": 1.8}, "range_in_decades": 2.3, "H's_rate_over_D's": 5.4}, "250 °C": {"prefactor_THz": 200.0, "log10_of_the_rate_per_second": {"r²SCAN": 5.5, "HSE06": 5.0, "DD-PBE0": 4.9, "HISS": 3.9, "HSE06, relaxed": 4.9}, "range_in_decades": 1.7, "H's_rate_over_D's": 3.0}, "400 °C": {"prefactor_THz": 110.0, "log10_of_the_rate_per_second": {"r²SCAN": 7.2, "HSE06": 6.8, "DD-PBE0": 6.7, "HISS": 5.9, "HSE06, relaxed": 6.7}, "range_in_decades": 1.3, "H's_rate_over_D's": 2.3}}}], "notes": ["It also shifts to and from a neighbouring place, over less than 0.2 eV and with too low a barrier back to count as a hop."]}, {"charge": "−1", "start": {"hydrogen_is": "H on metal", "hydrogen": [{"nearest_O_Å": 2.4, "its_metals": "In at 1.83 Å (5 O), In at 2.06 Å (5 O)", "Bader_charge_e": -0.43}]}, "search": "84 relaxations at neighbouring places, 37 NEBs and 48 saddles", "ionising": "It can give electrons to the conduction band, as it becomes a hydroxyl. In r²SCAN the lowest such way found has its top 0.72 eV over the start. That is only an upper bound, and has no rate, since the band lies well over its true edge at this k-point.", "hops": [{"hop": "H moves among the metals", "saddles_on_the_way": 2, "H_moves_Å": [2.86], "film's_change": {"furthest_move": "O by 2.16 Å", "move_over_0.5_Å": "7 O, 3 In and 1 Ti", "bonds_broken": "7 In–O", "bonds_made": "9 In–O and 1 Ti–O"}, "saddle": {"its_unstable_mode_moves_most": "O", "hydrogen": [{"nearest_O_Å": 2.35, "its_metals": "In at 1.81 Å (4 O), Ti at 1.98 Å (5 O)", "Bader_charge_e": -0.43}], "moving_O's_metals": "Ti at 1.86 Å (5 O), In at 2.06 Å (6 O)", "atoms_within_3.5_Å_of_the_moving_O_xyz": "O 0.00 0.00 0.00; Ti -1.00 -0.13 -1.56; In 0.99 -1.67 0.66; H 0.81 -0.37 -2.32; O -1.45 -1.89 -1.33; O 1.40 -0.11 2.40; O -2.41 0.97 -1.09; O -0.22 1.93 -2.17; In 1.78 1.14 -2.06; In -0.46 0.45 3.22; O 3.15 -1.22 0.44; In -3.16 0.94 0.88; O 1.81 -2.59 -1.31; In -1.26 3.08 -0.80; O -2.31 -0.01 2.56", "imaginary_wavenumber_cm⁻¹": 69}, "end": {"hydrogen_is": "H on metal", "hydrogen": [{"nearest_O_Å": 2.498, "its_metals": "In at 1.93 Å (4 O), In at 1.97 Å (5 O)", "Bader_charge_e": -0.47}]}, "end_over_the_start_eV": {"r²SCAN": 0.01, "HSE06": 0.27, "DD-PBE0": 0.25, "HISS": 0.46, "HSE06, relaxed": 0.3}, "barrier_eV": {"HSE06": 0.27, "DD-PBE0": 0.26, "HSE06, relaxed": 0.3}, "barrier's_range_across_methods": {"eV": 0.13, "percent_of_their_mean": 48}, "zero-point_change_eV": 0.0, "other_saddles_that_slow_it": [{"over_r²SCAN's_highest_eV": {"r²SCAN": -0.02, "HSE06": -0.02, "DD-PBE0": -0.02, "HISS": -0.03}, "imaginary_wavenumber_cm⁻¹": 68, "zero-point_change_eV": -0.02, "prefactor_THz": {"100 °C": 1.4, "250 °C": 1.3, "400 °C": 1.2}}], "rates": {"100 °C": {"prefactor_THz": 1.2, "log10_of_the_rate_per_second": {"r²SCAN": 9.2, "HSE06": 8.3, "DD-PBE0": 8.3, "HISS": 7.4, "HSE06, relaxed": 7.9}, "range_in_decades": 1.8, "H's_rate_over_D's": 1.0}, "250 °C": {"prefactor_THz": 1.3, "log10_of_the_rate_per_second": {"r²SCAN": 10.0, "HSE06": 9.3, "DD-PBE0": 9.3, "HISS": 8.7, "HSE06, relaxed": 9.0}, "range_in_decades": 1.2, "H's_rate_over_D's": 1.0}, "400 °C": {"prefactor_THz": 1.3, "log10_of_the_rate_per_second": {"r²SCAN": 10.4, "HSE06": 9.9, "DD-PBE0": 9.9, "HISS": 9.4, "HSE06, relaxed": 9.6}, "range_in_decades": 1.0, "H's_rate_over_D's": 1.0}}, "notes": ["In HSE06, DD-PBE0, HISS and relaxed HSE06 there is little or no barrier back, so the end wouldn't last.", "Its rates, and H's over D's (in r²SCAN), count the other saddle given too, while the barrier and the prefactor beside them are those of r²SCAN's highest alone. A height over it is from single points at both saddles, as the search left them, with spin tested only at a narrow gap. Relaxed HSE06 takes HSE06's."]}, {"hop": "from H on metal to a hydroxyl", "saddles_on_the_way": 3, "H_moves_Å": [1.45], "film's_change": {"furthest_move": "In by 1.32 Å", "move_over_0.5_Å": "4 In and 9 O", "bonds_broken": "4 In–O and 1 Ti–O", "bonds_made": "7 In–O and 2 Ti–O"}, "saddle": {"its_unstable_mode_moves_most": "H", "hydrogen": [{"nearest_O_Å": 1.445, "next_O_Å": 2.78, "between_those_O_Å": 2.72, "nearest_O's_metals": "In at 2.09 Å (7 O), In at 2.20 Å (5 O), In at 2.30 Å (5 O)", "its_metals": "In at 1.95 Å (5 O), In at 2.25 Å (4 O)", "Bader_charge_e": -0.07}], "atoms_within_3.5_Å_of_the_moving_H_xyz": "H 0.00 0.00 0.00; O 0.67 1.06 0.72; In -1.93 0.20 0.10; In -0.49 -1.75 -1.33; In 0.43 0.04 2.65; O -1.55 0.59 2.23; O -1.55 2.27 -0.49; O 0.85 -2.73 -0.12; O -1.60 -0.19 -2.38; In 2.10 1.94 -0.52; In -0.74 1.77 -2.50; O -2.55 -1.64 1.06; O 1.31 1.51 -2.52; O 2.96 -0.42 -1.30; In -0.31 3.12 1.02; O 1.98 -1.30 2.37; O 0.89 -1.58 -2.91", "imaginary_wavenumber_cm⁻¹": 1248}, "end": {"hydrogen_is": "a hydroxyl", "hydrogen": [{"nearest_O_Å": 0.983, "next_O_Å": 2.81, "between_those_O_Å": 2.9, "nearest_O's_metals": "In at 2.13 Å (5 O), In at 2.29 Å (5 O), In at 2.52 Å (5 O)", "Bader_charge_e": 0.5}], "trapped_electrons": {"of_the_highest_filled_level": "In with 4 O has 16% (and gains 0.63 e), In with 4 O has 10% (and gains 0.37 e)", "closest_of_those_metals": "In–In at 2.75 Å, against 3.38 in the perfect film"}}, "end_over_the_start_eV": {"r²SCAN": 0.02, "HSE06": -0.12, "DD-PBE0": -0.11, "HISS": 0.03, "HSE06, relaxed": -0.12}, "barrier's_range_across_methods": {"eV": 0.2, "percent_of_their_mean": 24}, "zero-point_change_eV": -0.03, "rates": {"100 °C": {"prefactor_THz": 59.0, "log10_of_the_rate_per_second": {"r²SCAN": 3.5, "HSE06": 3.4, "DD-PBE0": 3.4, "HISS": 0.9, "HSE06, relaxed": 3.4}, "range_in_decades": 2.7, "H's_rate_over_D's": 3.7}, "250 °C": {"prefactor_THz": 24.0, "log10_of_the_rate_per_second": {"r²SCAN": 6.1, "HSE06": 6.0, "DD-PBE0": 6.0, "HISS": 4.2, "HSE06, relaxed": 6.0}, "range_in_decades": 1.9, "H's_rate_over_D's": 2.2}, "400 °C": {"prefactor_THz": 18.0, "log10_of_the_rate_per_second": {"r²SCAN": 7.6, "HSE06": 7.5, "DD-PBE0": 7.5, "HISS": 6.1, "HSE06, relaxed": 7.5}, "range_in_decades": 1.5, "H's_rate_over_D's": 1.8}}, "notes": ["At the end, in r²SCAN, the highest filled level lies over the conduction edge or within 0.3 eV of it, so in a larger cell the band may take its electrons."]}], "notes": ["It also shifts to and from a neighbouring place, over less than 0.2 eV and with too low a barrier back to count as a hop."]}], "note_on_the_runs": "A run of rough relaxations has up to four, with the time of all and the steps of the longest.", "run_times": ["rough r²SCAN relaxations of a search, in our DFT code, 34 runs (156 atoms): 208 to 1,969 s each on 4 vCPUs (AMD EPYC, Intel Xeon).", "rough r²SCAN bands, with their saddles and descents, in our DFT code, 67 runs (156 atoms): 467 to 6,789 s each on 4 vCPUs (AMD EPYC, Intel Xeon).", "r²SCAN saddle search and single point, in our DFT code, 6 runs (156 atoms): 245 to 1,428 s each on 8 vCPUs (AMD EPYC, Intel Xeon).", "single points in HSE06, DD-PBE0, HISS, with the search for lower states, in our DFT code, 10 runs (156 atoms): 44 to 98 s each on one H100.", "HSE06 saddle search and single point, in our DFT code, 5 runs (156 atoms): 29 to 56 s each on one H100.", "r²SCAN relaxation and single point, in our DFT code, 5 runs (156 atoms): 257 to 660 s each on 8 vCPUs (AMD EPYC, Intel Xeon).", "HSE06 relaxation and single point, in our DFT code, 5 runs (156 atoms): 22 to 47 s each on one H100.", "the whole cell's rough r²SCAN force constants, by finite differences, in our DFT code, 8 runs (156 atoms): 159 to 187 s each on one H100.", "single points in r²SCAN, HSE06, DD-PBE0, HISS, with the search for lower states, in our DFT code, 2 runs (156 atoms): 44 to 64 s each on one H100."]}